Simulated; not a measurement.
{"formula": "SnS", "space_group": "Cmcm", "property": "electronic permittivity and Born charges", "method": {"name": "HSE06 perturbation theory, with the ions held, on the structure from r²SCAN+rVV10", "program": "dft", "known_error": "In our tests of HSE06 on 19 crystals without moments, the electronic permittivity was typically 2% from the measured one, and at worst 35% too low."}, "notes": ["Those differ slightly, which adds to the error of any difference between the runs, and can by itself fail a check.", "The indices and the reflectance, at normal incidence, hold well below the gap and above the vibrations, and the polarisability is by Clausius and Mossotti's relation. A single permittivity is a mean over directions, and the single index and the reflectance follow from the mean electronic permittivity. The principal indices are listed lowest first, and the birefringence is their spread.", "Tensors have x along a and y in the plane of a and b, and a Born tensor is that of the atom at its site's listed position, with a row for each direction of the field.", "The values leave out spin–orbit coupling."], "caution": "Some of these results are doubtful; see the notes after them.", "values": {"electronic_permittivity": 7.11, "refractive_index": 2.67, "principal_refractive_indices": [2.241, 2.55, 3.13], "birefringence": 0.888, "reflectance_below_the_gap": 0.206, "electronic_polarisability_Å3_per_formula_unit": 9.6, "electronic_permittivity_tensor": [[6.5, 0, 0], [0, 5.02, 0], [0, 0, 9.8]], "born_charges_e": [{"site": "Sn", "mean": 2.82, "tensor": [[2.62, 0, 0], [0, 1.46, 0], [0, 0, 4.37]]}, {"site": "S", "mean": -2.82, "tensor": [[-2.62, 0, 0], [0, -1.46, 0], [0, 0, -4.37]]}]}, "measured": ["Measured on SnS (Pnma): electronic permittivity 19 (single crystal, along b, 300 K, oscillator fit to polarised far-infrared reflectivity).", "Measured on SnS (Pnma): electronic permittivity 14 (single crystal, along c, 300 K, oscillator fit to polarised far-infrared reflectivity).", "Measured on SnS (orthorhombic): refractive index 3.6 (single crystal, infrared, extrapolated to zero wavelength, excluding lattice and free-carrier parts, infrared reflection)."], "structure": {"cell": {"a": 3.718, "b": 11.409, "c": 5.657}, "sites": [["Sn", "4c", 0, 0.1469, 0.25], ["S", "4c", 0, 0.8034, 0.25]], "relaxed_in": "r²SCAN+rVV10", "starting_structure": "a calculated one from the Materials Project"}, "ground_state": {"method": "r²SCAN+rVV10", "program": "dft", "energy_above_hull_meV_per_atom": 112, "magnetic_order": "none"}, "notes_on_the_results": {"notes": ["Light that passes straight through the layers has indices of 2.550 and 3.130, which differ by 0.580.", "Where the gap without exact exchange is narrow or closed, as it is here, HSE06's electronic permittivity can be far off.", "The structure's stability wasn't tested in HSE06. In r²SCAN+rVV10 a vibration at Γ is imaginary, at 50i cm⁻¹.", "The remaining notes are on the crystal's structure and ground state.", "The crystal lies 112 meV per atom above another structure of this formula, a measured one (COD 8104281) in space group Pnma.", "At its size, the gap in r²SCAN+rVV10 is typically 20 to 40% too narrow, by our tests, and can be under half the real one."]}, "run_times": {"this_property": ["HSE06 single point (4 atoms, 72 k-points): 8 s on 16 vCPUs (AMD EPYC).", "HSE06 DFPT permittivity and Born charges with their ground state (4 atoms, 72 k-points): 6.0 min on 16 vCPUs (AMD EPYC).", "HSE06 DFPT permittivity and Born charges with their ground state (4 atoms, 300 k-points, 360-point k-mesh for the field's response in a reduced basis, 4×4×4 k-mesh for the exact exchange in that response): 19 min on 32 vCPUs (AMD EPYC).", "r²SCAN DFPT permittivity and Born charges with their ground state (4 atoms, 72 k-points): 73 s on 4 vCPUs (Intel Xeon).", "r²SCAN DFPT permittivity and Born charges with their ground state (4 atoms, 192 k-points, further k-points of its own for the field's response): 78 s on 4 vCPUs (Intel Xeon).", "Together these used 12 vCPU-hours."]}}